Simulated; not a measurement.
{"formula": "Na2Sc2ZrSe6", "space_group": "C2/m", "property": "relaxed structure and formation energy", "method": {"name": "r²SCAN+rVV10", "program": "dft"}, "notes": ["A learned potential took the relaxation's first steps, and DFT finished it. No distortion of lower symmetry was looked for, except any that an order of spins or orbitals brings, so the crystal may be unstable against one.", "The hull is built from a list of measured and predicted phases of these elements, in the same method. Most of those were relaxed by a learned potential and then loosely by DFT, which in a few left the potential's cell as it was.", "In our tests the cohesive energies of 22 transition metals missed by 0.4 eV per atom on average, and a compound carries its elements' errors in proportion.", "A label such as Se1 counts that element's sites, in the structure's order.", "The formation energy is relative to bcc Na, hcp Sc (ferromagnetic in r²SCAN+rVV10, unlike the real metal; the moments lower that metal by about 40 meV per Sc atom), ω-Zr (lower in r²SCAN+rVV10 than its usual form) and trigonal Se.", "Our list of phases has no other structure of this formula, so none was compared.", "The gap in r²SCAN+rVV10 is typically 20 to 30% too narrow, by our tests."], "structure": {"cell": {"a": 6.696, "b": 11.592, "c": 7.264, "beta": 107.98}, "sites": [["Na", "4g", 0, 0.1669, 0], ["Sc", "4h", 0, 0.3329, 0.5], ["Zr", "2c", 0, 0, 0.5], ["Se", "4i", 0.2591, 0, 0.2792], ["Se", "8j", 0.2405, 0.1652, 0.7215]], "relaxed_in": "r²SCAN+rVV10", "before_relaxation": {"source": "a calculated one from the Alexandria database", "space_group": "C2/m", "cell": {"a": 6.743, "b": 11.654, "c": 7.455, "beta": 107.56}, "sites": [["Na", "4g", 0, 0.1664, 0], ["Sc", "4h", 0, 0.3328, 0.5], ["Zr", "2c", 0, 0, 0.5], ["Se", "4i", 0.2606, 0, 0.2836], ["Se", "8j", 0.2389, 0.1656, 0.7173]]}}, "values": {"formation_energy_eV_per_atom": -1.765, "energy_above_hull_meV_per_atom": 6, "cohesive_energy_eV_per_atom": 4.75, "band_gap_eV": 1.26, "gap_is_direct": false, "least_direct_gap_eV": 1.95, "density_g_per_cm3": 4.34, "volume_Å3_per_atom": 24.38, "magnetic_order": "none", "dimensions_of_bonding": 3, "is_polar": false, "nearest_neighbours_Å": {"Zr–Se": 2.69, "Sc–Se": 2.71, "Na–Se": 2.95}, "neighbours": {"Na": "6 Se at 2.95 Å [NaSe₆ octahedron, angles 82 to 98°]", "Sc": "6 Se at 2.71 Å [ScSe₆ octahedron]", "Zr": "6 Se (4 at 2.69 and 2 at 2.70 Å) [ZrSe₆ octahedron]", "Se1": "1 Zr at 2.70 Å, 2 Sc at 2.71 Å and 2 Na at 2.95 Å", "Se2": "1 Zr at 2.69 Å, 2 Sc at 2.71 Å and 2 Na at 2.95 Å"}, "shortest_distances_of_other_pairs_Å": {"Sc–Zr": 3.86, "Sc–Sc": 3.86, "Na–Na": 3.86}, "lowest_mixture_of_other_formulas": [{"formula": "NaScSe2", "space_group": "R-3m", "share_of_atoms": 0.727, "formation_energy_eV_per_atom": -1.847, "structure_is_by_analogy": true}, {"formula": "ZrSe2", "space_group": "P-3m1", "share_of_atoms": 0.273, "formation_energy_eV_per_atom": -1.57, "structure_is_from": "the Materials Project"}], "energy_above_that_mixture_meV_per_atom": 6}, "notes_on_the_results": {"notes": ["Through its 6 Se, Na shares edges with 3 Na, 4 Sc and 2 Zr, and corners with 4 Sc and 2 Zr. Through its 6 Se, Sc shares edges with 4 Na, 3 Sc and 3 Zr, and corners with 4 Na. Through its 6 Se, Zr shares edges with 4 Na and 6 Sc, and corners with 4 Na.", "The relaxed crystal is itself among the listed phases, one from Alexandria.", "No moments survive from a start with parallel spins.", "The band gap is indirect, from Γ to the zone-boundary point k = (0.5, 0.5, −0.5). The least direct gap lies at Γ. Here k is in the reciprocal axes of the conventional cell."], "on_the_method": {"known_error": "On compounds with a large volume per atom in our tests, it missed measured formation enthalpies by 0.06 eV per atom and volumes by 1.7% on average. Its competing phases and elements may have used any of our builds. Put on one zero, their energies agreed within 0.13 meV per atom in nine of ten, but about one magnetic run in fifty ended in another state."}}, "run_times": {"relaxation_and_ground_state": ["The learned potential PET-MAD, first guess at the structure, which DFT may not use (11 atoms): 11 s on 4 vCPUs (Intel Xeon).", "r²SCAN+rVV10 single point (11 atoms, 32 k-points, spin-polarised): 16 s on 4 vCPUs (AMD EPYC).", "r²SCAN+rVV10 single point (11 atoms, 180 k-points): 8 s on 16 vCPUs (AMD EPYC).", "r²SCAN+rVV10 relaxation (11 atoms, 32 k-points, 5 steps): 7 s on 16 vCPUs (Intel Xeon).", "r²SCAN+rVV10 single point with band energies (11 atoms, 32 k-points, bands at 83 k-points): 9 s on 16 vCPUs (Intel Xeon).", "r²SCAN+rVV10 single point with band energies, 2 runs (11 atoms, 32 k-points): 12 s (bands at 30 k-points) and 13 s (bands at 15 k-points) on 4 vCPUs (AMD EPYC).", "Together these used 9.9 vCPU-minutes."]}}